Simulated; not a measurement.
{"formula": "WCrIr6", "space_group": "P-6m2", "property": "magnetic moments under pressure", "method": {"name": "r²SCAN, from cells of slightly less and more volume with the shape and atoms relaxed, at 0 K", "program": "dft", "known_error": "In our tests of r²SCAN on three strongly magnetic metals, the net moment's fall with pressure was within 12% of the measured one in two of them, but three times too small in YFe₂, and in 29 crystals whose d ln m/d ln V was 1 or more, another meta-GGA found no magnetic order in half, and typically differed by a factor of two in the rest."}, "notes": ["The values leave out spin–orbit coupling.", "The remaining notes are on the crystal's structure and ground state.", "r²SCAN puts the magnetic metals Cr, Fe and Co too low in energy beside many of their compounds, so one that has been made can seem unstable, most of all where that element is among its competing phases.", "r²SCAN can give a metal moments that are too large, or that the real one lacks, and can choose the wrong order."], "values": {"log_moment_slope_with_log_volume": 2.65, "hydrostatic_bulk_modulus_GPa": 343}, "structure": {"cell": {"a": 5.468, "c": 4.367}, "sites": [["W", "1a", 0, 0, 0], ["Cr", "1d", "1/3", "2/3", 0.5], ["Ir", "3j", 0.499, 0.501, 0], ["Ir", "3k", 0.8322, 0.1678, 0.5]], "relaxed_in": "r²SCAN", "starting_structure": "a calculated one from the Open Quantum Materials Database"}, "ground_state": {"method": "r²SCAN", "program": "dft", "energy_above_hull_meV_per_atom": 18, "magnetic_order": "ferromagnetic"}, "notes_on_the_results": {"notes": ["With 2% less and more volume (steps of 0.02 in ln V), and the shape and atoms relaxed, in the same magnetic order, the pressure changes by +7.21 and −6.52 GPa, which is a bulk modulus of 343 GPa. Each 1% of volume changes a by 0.34% and c by 0.33%.", "The integral of the spin density's size, which is 0.43 μB per atom, changes by −5.32% when squeezed and by +5.30% when stretched, so d ln m/d ln V is 2.65. The net moment changes by −0.024 and +0.023 μB per formula unit."]}, "run_times": {"this_property": ["r²SCAN relaxation in a fixed cell, 5 runs (8 atoms, 891 k-points, spin-polarised): from 16 s to 33 s (both of those: 2 steps) on 16 vCPUs (AMD EPYC), summing to 2.2 min."]}}